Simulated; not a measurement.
{"formula": "KEuGeS4", "space_group": "P2_1", "property": "the phonon spectrum, its stability, and the vibrational entropy and zero-point energy", "method": {"name": "harmonic phonons, starting from the crystal as relaxed in r²SCAN+rVV10", "program": "dft", "settings": {"functional": "PBEsol"}, "run_in": "PBEsol", "as_run": ["The crystal was first relaxed again in that method, from 25.57 to 25.30 Å³ per atom. Its largest moment there is 6.36 μB, where r²SCAN+rVV10 gave 6.35."], "by_quantity": ["standard entropy: PBEsol, harmonic, at 298 K, on the crystal relaxed again in that", "heat capacity: PBEsol, harmonic, at constant volume, at 298 K, on the crystal relaxed again in that", "highest phonon at Γ without LO–TO splitting: PBEsol, harmonic, on the crystal relaxed again in that"], "in_general": "Force constants come from frozen waves, after relaxing the crystal again if the functional is another, and the LO–TO splitting from Born charges. Anharmonicity is left out, so a structure that heat keeps stable can have imaginary modes. Soft modes depend strongly on the cell, and therefore on the functional. Nine in ten simple crystals' entropies lie within 6% of measured ones (76 tests; CRC Handbook; Robie and Hemingway, 1995). The DFT code gives the forces and Born charges. Our own scripts find the force constants and frequencies at the calculated wavevectors. phonopy interpolates between them, and the scripts sum over its modes.", "caveats": ["The ground state's runs didn't search the filling of the open d or f shell, so a state of lower energy, perhaps with a gap, may have been missed."]}, "notes": ["Dispersion: every mode's frequency in cm⁻¹ along three lines from Γ, in the reciprocal axes of the conventional cell, up to the wave that doubles the primitive cell. A point with * is interpolated."], "values": {"has_no_imaginary_phonon_by_PBEsol": true, "lowest_optical_phonon_at_Γ_(negative_if_imaginary)_by_PBEsol_in_cm⁻¹": 62, "highest_phonon_at_Γ_without_the_LO_shift_by_PBEsol_in_cm⁻¹": 401, "lowest_phonon_among_the_waves_that_double_the_cell_(negative_if_imaginary)_by_PBEsol_in_cm⁻¹": 20, "most_imaginary_phonon_(negative_or_0_if_there_is_none)_by_PBEsol_in_cm⁻¹": 0, "top_of_the_phonon_spectrum_by_PBEsol_in_cm⁻¹": 406, "mean_phonon_frequency_by_PBEsol_in_cm⁻¹": 174, "ratio_of_the_lowest_phonon_gap's_upper_edge_to_its_lower_(1_if_there_is_no_gap)_by_PBEsol": 1.54, "zero-point_energy_by_PBEsol_in_meV_per_atom": 32.4, "vibrational_entropy_at_298_K_by_PBEsol_in_J/(K·mol_of_atoms)": 35.6, "harmonic_heat_capacity_at_298_K_by_PBEsol_in_J/(K·mol_of_atoms)": 23.1}, "structure": {"cell": {"a": 6.617, "b": 6.665, "c": 8.522, "beta": 107.71}, "sites": [["K", "2a", 0.2359, 0, 0.4363], ["Eu", "2a", 0.2657, 0.9743, 0.9426], ["Ge", "2a", 0.2807, 0.5188, 0.1831], ["S", "2a", 0.0742, 0.5726, 0.9283], ["S", "2a", 0.0844, 0.5243, 0.3478], ["S", "2a", 0.4739, 0.2568, 0.7704], ["S", "2a", 0.4786, 0.246, 0.212]], "relaxed_in": "r²SCAN+rVV10", "starting_structure": "a measured one from the Crystallography Open Database"}, "notes_on_the_results": {"notes": ["Harmonic phonons with PBEsol, by frozen waves at 8 distinct wavevectors, interpolated by phonopy from a superlattice that is at least 13 Å across. The softest waves were calculated again with more k-points. The crystal was first relaxed again in that method, from 25.57 to 25.30 Å³ per atom. Its largest moment there is 6.36 μB, where r²SCAN+rVV10 gave 6.35. The electrons are smeared by 0.15 eV, which weakens any anomaly that comes from the Fermi surface.", "Structure in PBEsol: {\"group\": \"P2_1\", \"cell\": {\"a\": 6.589, \"b\": 6.508, \"c\": 8.67, \"beta\": 107.7}, \"sites\": [[\"K\", \"2a\", 0.2336, 0, 0.4361], [\"Eu\", \"2a\", 0.2692, 0.9743, 0.9443], [\"Ge\", \"2a\", 0.2754, 0.5139, 0.1794], [\"S\", \"2a\", 0.0722, 0.5696, 0.9275], [\"S\", \"2a\", 0.079, 0.5178, 0.3421], [\"S\", \"2a\", 0.4738, 0.256, 0.773], [\"S\", \"2a\", 0.4822, 0.2374, 0.2111]]} Neighbours: K has 8 S at 3.22 to 3.54 Å. Eu has 7 S at 2.84 to 2.93 Å. Ge has 4 S (1 at 2.19, 2 at 2.22 and 1 at 2.23 Å) [GeS₄ tetrahedron, angles 99 to 115°]. S1 has 1 Ge at 2.22 Å, 2 Eu at 2.86 and 2.92 Å and 1 K at 3.22 Å. S2 has 1 Ge at 2.19 Å, 1 Eu at 2.84 Å and 3 K (1 at 3.22, 1 at 3.32 and 1 at 3.54 Å). S3 and S4 have 1 Ge at 2.22 to 2.23 Å, 2 Eu at 2.87 to 2.93 Å and 2 K at 3.29 to 3.51 Å. The shortest Eu–Ge distance is 3.43 Å and K–Ge 3.88 Å.", "Stability: no mode is imaginary at the wavevectors that were calculated, and the interpolation finds none between them, though it can miss a weak instability to a uniform strain.", "At Γ the optical modes are at 62, 63, 64, 69, 69, 75, 76, 87, 95, 99, 105, 110, 110, 112, 118, 125, 125, 135, 135, 159, 168, 177, 181, 184, 195, 210, 214, 214, 217, 224, 228, 356, 358, 360, 360, 379, 380, 398 and 401 cm⁻¹. The whole spectrum's top is 406 cm⁻¹.", "On the zone's boundary, where a wave doubles the cell, the lowest mode at each point is 20 cm⁻¹ at q = (0, 0, 1/2), 35 cm⁻¹ at q = (1/2, 0, 1/2), 38 cm⁻¹ at q = (0, 1/2, 0), 41 cm⁻¹ at q = (0, 1/2, 1/2), 42 cm⁻¹ at q = (1/2, 0, 0), 47 cm⁻¹ at q = (1/2, 1/2, 0) and 47 cm⁻¹ at q = (1/2, 1/2, 1/2). The softest has 46% of its kinetic energy on Eu, 33% on S and 19% on Ge, and moves the atoms mostly along b. Here q is in the reciprocal axes of the conventional cell.", "Branches, with each element's share of their kinetic energy: 34 from 0 to 229 cm⁻¹ (53% S, 18% Eu, 18% K, 12% Ge); 4 from 352 to 360 cm⁻¹ (84% S, 16% Ge); 2 from 378 to 384 cm⁻¹ (68% S, 32% Ge); 2 from 398 to 406 cm⁻¹ (66% S, 33% Ge). The widest gap between them spans 123 cm⁻¹. The lowest gap runs from 229 to 352 cm⁻¹, and the frequency of its upper edge is 1.54 times that of its lower edge.", "The mean frequency is 174 cm⁻¹. By element it is 86 for K, 90 for Eu, 198 for Ge and 211 for S. At 298 K the root-mean-square displacement along one axis, averaged over all directions, is 0.188 Å for K, 0.125 Å for Eu, 0.120 Å for Ge and 0.138 Å for S.", "The zero-point energy is 32.4 meV per atom, and the vibrational free energy, with it, is −27 meV per atom at 298 K, −167 at 600 K and −412 at 1000 K. At 298 K the entropy is 35.6 and the heat capacity at constant volume 23.1 J/(K·mol of atoms), which is 93% of 3R. These leave out anharmonicity, thermal expansion, the electrons' part and the spins' part.", "Along (ζ, 0, 0), ζ = 0: 0 (×3), 62, 63, 64, 69, 69, 75, 76, 87, 95, 99, 105, 110, 110, 112, 118, 125, 125, 135 (×2), 159, 168, 177, 181, 184, 195, 210, 214, 214, 217, 224, 228, 356, 358, 360, 360, 379, 380, 398, 401; ζ = 1/4*: 24, 25, 43, 60, 62, 64, 68, 70, 73, 77, 89, 94, 97, 102, 109, 109, 114, 115, 123, 124, 131, 142, 161, 168, 177, 180, 185, 195, 208, 214, 216, 217, 225, 229, 356, 358, 359, 360, 378, 381, 399, 403; ζ = 1/2: 42, 44, 48, 50, 62, 69, 70, 71, 75, 77, 89, 92, 98, 99, 109, 109, 111, 114, 120, 121, 129, 148, 161, 171, 175, 176, 186, 195, 206, 215, 216, 220, 226, 229, 356, 357, 359, 360, 378, 380, 399, 405.", "Along (0, ζ, 0), ζ = 0: as above; ζ = 1/4*: 17, 25, 38, 58, 61, 63, 66, 70, 73, 74, 89, 95, 95, 105, 112, 112, 118, 120, 125, 127, 140, 142, 160, 169, 180, 183, 184, 195, 209, 211, 212, 215, 223, 225, 354, 355, 359, 359, 381, 382, 399, 401; ζ = 1/2: 38 (×2), 45 (×2), 62 (×2), 66 (×2), 74 (×2), 90 (×2), 101 (×2), 115 (×2), 121 (×2), 127 (×2), 146 (×2), 168 (×2), 184 (×2), 191 (×2), 201 (×2), 214 (×2), 222 (×2), 353 (×2), 359 (×2), 383 (×2), 401 (×2).", "Along (0, 0, ζ), ζ = 0: as above; ζ = 1/4*: 13, 16, 28, 57, 60, 68, 69, 72, 73, 79, 89, 94, 98, 106, 108, 111, 112, 117, 124, 125, 135, 135, 160, 167, 177, 182, 184, 194, 209, 214, 216, 218, 224, 228, 356, 358, 360, 360, 379, 381, 398, 402; ζ = 1/2: 20, 24, 41, 55, 55, 70, 70, 73, 74, 80, 92, 94, 97, 104, 106, 112, 113, 114, 124, 124, 135, 135, 161, 166, 177, 183, 184, 193, 207, 214, 217, 221, 221, 229, 356, 358, 360, 360, 379, 381, 399, 403."]}, "run_times": {"this_calculation": ["PBEsol single point (14 atoms, 24 k-points, spin-polarised): 42 s on 4 vCPUs (Intel Xeon).", "PBEsol single point, 233 runs (spin-polarised): from 57 s (14 atoms, 288 k-points) to 90 min (28 atoms, 320 k-points) on 16 vCPUs, summing to 50 h.", "PBEsol single point (28 atoms, 144 k-points, spin-polarised): 4.9 min on 32 vCPUs (AMD EPYC).", "PBEsol relaxation (14 atoms, 120 k-points, spin-polarised, 8 steps): 2.4 min on 16 vCPUs (AMD EPYC).", "phonopy, phonon spectrum and thermal properties from given force constants (14 atoms): 2 s on 4 vCPUs (AMD EPYC).", "phonopy, phonon dispersion from given force constants (14 atoms): 2 s on 4 vCPUs (AMD EPYC).", "Together these used 805 vCPU-hours."]}}